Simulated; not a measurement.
{"material": "ZrC on Si(111)", "family": "metallic compounds on silicon and germanium", "design": {"semiconductor": "Si", "face": "(111)", "contact": "ZrC"}, "name": "ZrC on Si(111)", "semiconductor": "Si", "semiconductor_face": "(111)", "contact": "ZrC", "contact_structure": "rock salt", "contact_space_group": "Fm-3m", "spin": "none, so any magnetic order is left out", "terminating_element": null, "segregated_element": null, "method": "Periodic cells of alternating semiconductor and contact, each with two interfaces and its own orientation of the contact, which takes the strain. The learned potential PET-MAD chose each cell's endings and arrangement. Our DFT code then relaxed all but the semiconductor's middle in r²SCAN (PAW, 480 eV). A barrier joins r²SCAN's Fermi level to the bulk's HSE06 band edges through the electrostatic potential in that middle, with spin–orbit coupling in the valence edge. It and the interface energy are means of the cell's two interfaces. The interface energy is against the bulk semiconductor and the strained contact, whose strain energy is the learned potential's, at the chemical potentials given, which are in the middle of any range that is left free, and against the pure element for any added atoms. That with no reservoir has each cell at the potentials that favour it least, of those that the two crystals allow. A relaxation has settled once its forces are under 0.12 eV/Å and the next step promises under 0.03 eV, or once they are under 0.35 eV/Å and two steps have gained under 0.03 eV.", "check_against_measurements": {"summary": "This method failed its comparison with measurements on such contacts. Against published barriers of 12 compound contacts on Si and Ge, half of them sputtered nitrides and most with one reading, it was 0.30 eV off (root mean square). The difference between two contacts was 0.36 eV off, which is worse than the 0.26 eV of predicting none, and had the right sign in only 7 of 18 pairs that differ by 0.2 eV or more. Three of the nitrides, including the worst miss, had an amorphous layer at the interface, which the calculation lacks, but it fails without them too. SiGe and interface energies are unchecked. So these values are this method's, and aren't known to be a real contact's.", "properties": {}}, "notes": ["every interface is clean and at 0 K; the search lets the outer 3 to 4 Å of each crystal mix, which for a reactive metal can take up most or all of the contact, as that may be only 11 Å thick", "the search is short and can miss the lowest arrangement, and the barriers have no image lowering or band bending", "the k-mesh is shifted to leave out the zone's centre, so states at a band's very edge aren't sampled; a negative barrier means that the Fermi level lies in the band, and its size is rough", "VASP supplied the band edges' small steps from the k-mesh to the true extrema, and the spin–orbit shift"], "electron_barrier_eV": 0.37, "hole_barrier_eV": 0.75, "hse06_band_gap_eV": 1.12, "interface_energy_J_per_m2": 0.73, "interface_energy_with_no_reservoir_J_per_m2": 1.66, "values_are": "means over the cells", "cells_without_a_result": 0, "barrier_standard_error_eV": 0.08, "barrier_standard_error_is": "from the 0.14 eV by which such a contact's cells usually scatter", "chemical_potentials_against_the_elements_eV": {"Si": 0.0, "Zr": -1.07, "C": -1.07}, "cells": [{"contact_face": "(111)", "contact_strains_percent": [-0.0, -0.0], "area_angstrom2": 38.4, "formula": "C20Si46Zr24", "electron_barrier_eV": 0.47, "hole_barrier_eV": 0.65, "interface_energy_J_per_m2": 0.59, "k_mesh": [6, 6, 1], "largest_force_eV_per_angstrom": 0.067, "relaxation_settled": true, "thickest_mixed_layer_angstrom": 0.0, "contact_atoms": 44, "contact_atoms_over_3.6_angstrom_from_the_semiconductors": 34, "structure_from_the_learned_potential": {"lattice_angstrom": [[0.0, 6.662, 0.0], [-5.77, -3.331, 0.0], [-0.012, -1.128, 39.391]], "species": ["Zr", "Zr", "Zr", "Zr", "C", "C", "C", "C", "Zr", "Zr", "Zr", "Zr", "Si", "Si", "Si", "Si", "Si", "Si", "Si", "Si", "Si", "Si", "Si", "Si", "Si", "Si", "Si", "Si", "Si", "Si", "Si", "Si", "Si", "Si", "Si", "Si", "Si", "Si", "Si", "Si", "Si", "Si", "Si", "Si", "Si", "Si", "Si", "Si", "Si", "Si", "Si", "Si", "Si", "Si", "Si", "Si", "Si", "Si", "Zr", "Zr", "Zr", "Zr", "C", "C", "C", "C", "Zr", "Zr", "Zr", "Zr", "C", "C", "C", "C", "Zr", "Zr", "Zr", "Zr", "C", "C", "C", "C", "Zr", "Zr", "Zr", "Zr", "C", "C", "C", "C"], "cartesian_positions_angstrom": [[-5.769, -1.092, -15.654], [-2.893, 3.901, -15.635], [-2.883, 0.582, -15.635], [-5.763, 2.234, -15.634], [-1.922, 5.569, -14.277], [-4.784, 0.584, -14.151], [-4.81, 3.877, -14.149], [-1.945, 2.251, -14.152], [-3.837, -1.082, -13.016], [-0.96, 0.56, -13.012], [-0.976, 3.905, -13.016], [-3.846, 2.238, -12.87], [-5.757, -1.094, -10.955], [-1.914, 5.556, -10.898], [-5.527, 3.212, -10.59], [-3.828, 0.286, -10.588], [-2.147, 3.198, -10.586], [-3.84, 0.043, -8.248], [-5.727, 3.309, -8.249], [-1.955, 3.31, -8.245], [-1.898, 1.098, -7.463], [-3.842, -2.198, -7.464], [-0.014, 4.431, -7.464], [-1.923, 1.11, -5.104], [-3.846, -2.221, -5.104], [0.0, 4.442, -5.104], [0.0, 2.221, -4.318], [-1.923, -1.11, -4.318], [-3.846, 2.221, -4.318], [0.0, 2.221, -1.963], [-1.923, -1.11, -1.963], [-3.846, 2.221, -1.963], [-3.846, 0.0, -1.178], [0.0, 6.662, -1.178], [-1.923, 3.331, -1.178], [-3.846, 0.0, 1.178], [0.0, 6.662, 1.178], [-1.923, 3.331, 1.178], [-1.923, 1.11, 1.963], [-3.846, -2.221, 1.963], [0.0, 4.442, 1.963], [-1.923, 1.11, 4.318], [-3.846, -2.221, 4.318], [0.0, 4.442, 4.318], [0.0, 2.221, 5.104], [-1.923, -1.11, 5.104], [-3.846, 2.221, 5.104], [-5.758, -1.1, 7.464], [-3.874, 2.229, 7.464], [-1.93, 5.528, 7.465], [-1.932, 3.284, 8.245], [-0.044, 0.021, 8.246], [-3.815, 0.018, 8.246], [-1.929, 3.051, 10.586], [-0.244, 0.142, 10.588], [-3.617, 0.144, 10.588], [-3.85, -2.219, 10.885], [-0.011, 4.441, 10.942], [-1.934, 1.107, 12.868], [-4.81, -0.563, 13.004], [-4.822, 2.783, 13.004], [-1.943, 4.429, 13.006], [-0.997, 2.76, 14.142], [-3.839, 1.089, 14.143], [-0.97, -0.535, 14.143], [-3.859, -2.225, 14.266], [-2.899, 2.765, 15.626], [-2.89, -0.555, 15.626], [-0.019, 1.113, 15.626], [-0.012, 4.439, 15.645], [-4.826, 2.764, 16.95], [-1.925, 4.435, 16.95], [-4.823, -0.55, 16.95], [-1.935, 1.106, 16.953], [-0.974, 2.776, 18.334], [-3.859, 1.109, 18.335], [-0.973, -0.557, 18.334], [-3.858, -2.222, 18.33], [-0.013, 4.438, 19.694], [-2.896, 2.775, 19.691], [-0.01, 1.107, 19.687], [-2.896, -0.561, 19.691], [-1.934, 1.111, 21.047], [-4.82, -0.556, 21.048], [-1.935, 4.442, 21.052], [-4.82, 2.777, 21.048], [-0.97, 2.764, 22.431], [-3.858, 1.108, 22.427], [-0.966, -0.549, 22.43], [-3.868, -2.221, 22.431]]}, "structure_relaxed_in_r2scan": {"lattice_angstrom": [[0.0, 6.662, 0.0], [-5.77, -3.331, 0.0], [-0.008, -1.104, 39.338]], "species": ["Zr", "Zr", "Zr", "Zr", "C", "C", "C", "C", "Zr", "Zr", "Zr", "Zr", "Si", "Si", "Si", "Si", "Si", "Si", "Si", "Si", "Si", "Si", "Si", "Si", "Si", "Si", "Si", "Si", "Si", "Si", "Si", "Si", "Si", "Si", "Si", "Si", "Si", "Si", "Si", "Si", "Si", "Si", "Si", "Si", "Si", "Si", "Si", "Si", "Si", "Si", "Si", "Si", "Si", "Si", "Si", "Si", "Si", "Si", "Zr", "Zr", "Zr", "Zr", "C", "C", "C", "C", "Zr", "Zr", "Zr", "Zr", "C", "C", "C", "C", "Zr", "Zr", "Zr", "Zr", "C", "C", "C", "C", "Zr", "Zr", "Zr", "Zr", "C", "C", "C", "C"], "cartesian_positions_angstrom": [[-5.765, -1.096, -15.64], [-2.877, 3.898, -15.624], [-2.878, 0.573, -15.625], [-5.765, 2.229, -15.629], [-1.925, 5.553, -14.264], [-4.789, 0.557, -14.159], [-4.812, 3.877, -14.146], [-1.931, 2.244, -14.14], [-3.827, -1.067, -12.996], [-0.934, 0.557, -12.986], [-0.967, 3.909, -12.984], [-3.843, 2.245, -12.859], [-5.767, -1.098, -10.904], [-1.95, 5.585, -10.884], [-5.558, 3.187, -10.59], [-3.844, 0.318, -10.6], [-2.161, 3.221, -10.6], [-3.855, 0.042, -8.253], [-5.739, 3.32, -8.246], [-1.953, 3.313, -8.253], [-1.908, 1.1, -7.464], [-3.841, -2.2, -7.467], [-0.016, 4.435, -7.463], [-1.923, 1.11, -5.104], [-3.846, -2.221, -5.104], [0.0, 4.442, -5.104], [0.0, 2.221, -4.318], [-1.923, -1.11, -4.318], [-3.846, 2.221, -4.318], [0.0, 2.221, -1.963], [-1.923, -1.11, -1.963], [-3.846, 2.221, -1.963], [-3.846, 0.0, -1.178], [0.0, 6.662, -1.178], [-1.923, 3.331, -1.178], [-3.846, 0.0, 1.178], [0.0, 6.662, 1.178], [-1.923, 3.331, 1.178], [-1.923, 1.11, 1.963], [-3.846, -2.221, 1.963], [0.0, 4.442, 1.963], [-1.923, 1.11, 4.318], [-3.846, -2.221, 4.318], [0.0, 4.442, 4.318], [0.0, 2.221, 5.104], [-1.923, -1.11, 5.104], [-3.846, 2.221, 5.104], [-5.756, -1.103, 7.465], [-3.866, 2.232, 7.464], [-1.932, 5.532, 7.469], [-1.919, 3.289, 8.255], [-0.034, 0.012, 8.25], [-3.819, 0.02, 8.255], [-1.933, 3.017, 10.604], [-0.216, 0.15, 10.594], [-3.615, 0.118, 10.604], [-3.825, -2.248, 10.889], [-0.01, 4.433, 10.91], [-1.933, 1.09, 12.863], [-4.81, -0.574, 12.99], [-4.842, 2.777, 12.992], [-1.95, 4.402, 13.002], [-0.988, 2.778, 14.166], [-3.847, 1.092, 14.148], [-0.965, -0.541, 14.152], [-3.852, -2.218, 14.27], [-2.899, 2.761, 15.633], [-2.9, -0.563, 15.632], [-0.012, 1.105, 15.637], [-0.012, 4.431, 15.648], [-4.82, 2.776, 16.94], [-1.925, 4.446, 16.944], [-4.816, -0.546, 16.944], [-1.931, 1.117, 16.942], [-0.972, 2.775, 18.323], [-3.857, 1.111, 18.322], [-0.971, -0.558, 18.322], [-3.856, -2.222, 18.333], [-0.012, 4.444, 19.674], [-2.893, 2.782, 19.674], [-0.005, 1.116, 19.675], [-2.894, -0.553, 19.675], [-1.929, 1.118, 21.026], [-4.814, -0.546, 21.024], [-1.93, 4.451, 21.016], [-4.816, 2.786, 21.026], [-0.971, 2.776, 22.404], [-3.855, 1.113, 22.406], [-0.967, -0.547, 22.407], [-3.861, -2.217, 22.403]]}}, {"contact_face": "(111)", "contact_strains_percent": [1.8, 1.8], "area_angstrom2": 89.7, "formula": "C45Si110Zr55", "electron_barrier_eV": 0.33, "hole_barrier_eV": 0.79, "interface_energy_J_per_m2": 0.81, "rough_electron_barriers_at_the_semiconductors_upper_and_lower_faces_from_the_field_in_its_middle_eV": [0.45, 0.21], "depth_of_the_deepest_atom_whose_bonding_differs_from_the_bulks_angstrom": 3.9, "k_mesh": [4, 4, 1], "largest_force_eV_per_angstrom": 0.068, "relaxation_settled": true, "thickest_mixed_layer_angstrom": 1.0, "contact_atoms": 100, "contact_atoms_over_3.6_angstrom_from_the_semiconductors": 77, "structure_from_the_learned_potential": {"lattice_angstrom": [[-1.923, 9.993, 0.0], [-7.693, -6.662, 0.0], [3.967, -1.455, 40.015]], "species": ["Zr", "Zr", "Zr", "Zr", "Zr", "Zr", "Zr", "Zr", "Zr", "C", "C", "C", "C", "C", "C", "C", "C", "C", "Zr", "Zr", "Zr", "Zr", "Zr", "Zr", "Zr", "Zr", "Zr", "Si", "Si", "Si", "Si", "Si", "Si", "Si", "Si", "Si", "Si", "Si", "Si", "Zr", "Si", "Si", "Si", "Si", "Si", "Si", "Si", "Si", "Si", "Si", "Si", "Si", "Si", "Si", "Si", "Si", "Si", "Si", "Si", "Si", "Si", "Si", "Si", "Si", "Si", "Si", "Si", "Si", "Si", "Si", "Si", "Si", "Si", "Si", "Si", "Si", "Si", "Si", "Si", "Si", "Si", "Si", "Si", "Si", "Si", "Si", "Si", "Si", "Si", "Si", "Si", "Si", "Si", "Si", "Si", "Si", "Si", "Si", "Si", "Si", "Si", "Si", "Si", "Si", "Si", "Si", "Si", "Si", "Si", "Si", "Si", "Si", "Si", "Si", "Si", "Si", "Si", "Si", "Si", "Si", "Si", "Si", "Si", "Si", "Si", "Si", "Si", "Si", "Si", "Si", "Si", "Si", "Si", "Si", "Si", "Si", "Si", "Si", "Zr", "Zr", "Zr", "Zr", "Zr", "Zr", "Zr", "Zr", "Zr", "C", "C", "C", "C", "C", "C", "C", "C", "C", "Zr", "Zr", "Zr", "Zr", "Zr", "Zr", "Zr", "Zr", "Zr", "C", "C", "C", "C", "C", "C", "C", "C", "C", "Zr", "Zr", "Zr", "Zr", "Zr", "Zr", "Zr", "Zr", "Zr", "C", "C", "C", "C", "C", "C", "C", "C", "C", "Zr", "Zr", "Zr", "Zr", "Zr", "Zr", "Zr", "Zr", "Zr", "C", "C", "C", "C", "C", "C", "C", "C", "C"], "cartesian_positions_angstrom": [[-5.918, 5.54, -15.707], [-3.339, 7.77, -15.687], [-2.706, 4.418, -15.676], [-7.215, -3.353, -15.674], [-5.284, 2.191, -15.668], [-7.84, -0.006, -15.67], [-8.489, 3.3, -15.663], [-2.08, 1.091, -15.66], [-4.639, -1.122, -15.645], [-2.042, 6.298, -14.302], [-7.215, 1.817, -14.271], [-4.619, 4.058, -14.243], [-5.94, -4.847, -14.245], [-3.36, -2.593, -14.231], [-0.789, -0.416, -14.22], [-1.457, 2.929, -14.21], [-6.541, -1.474, -14.193], [-4.004, 0.73, -14.171], [-3.974, 5.95, -13.133], [-6.536, 3.696, -13.101], [-8.471, -1.867, -13.056], [-5.306, -3.066, -13.053], [-7.882, -5.227, -13.031], [-9.123, 1.431, -13.008], [-3.365, 2.58, -13.006], [-2.7, -0.758, -13.001], [-5.954, 0.371, -12.989], [-5.613, 5.553, -11.089], [-7.269, -3.406, -11.087], [-7.356, 2.028, -10.95], [-2.188, 5.781, -10.932], [-2.38, 1.045, -10.961], [-7.562, -0.302, -10.714], [-3.819, 7.446, -10.687], [-4.385, -0.483, -10.682], [-5.23, 3.149, -10.679], [-0.516, -0.342, -10.664], [-1.872, 3.413, -10.554], [-5.191, -2.754, -10.264], [-7.831, 4.445, -10.133], [-3.916, -0.025, -8.345], [-3.854, 6.765, -8.351], [-5.666, 3.274, -8.337], [-7.667, -0.057, -8.329], [-2.016, 9.927, -8.3], [-1.936, 3.337, -8.208], [-5.737, -3.322, -8.078], [-3.843, 4.523, -7.501], [-1.989, 1.092, -7.489], [-1.89, 7.728, -7.485], [-5.785, 1.081, -7.475], [-7.68, 4.36, -7.466], [-7.71, -2.23, -7.434], [-3.806, -2.185, -7.4], [-7.693, -2.221, -5.104], [-1.923, 7.773, -5.104], [-5.77, 1.11, -5.104], [-7.693, 4.442, -5.104], [-1.923, 1.11, -5.104], [-3.846, 4.442, -5.104], [-3.846, -2.221, -5.104], [-5.77, -1.11, -4.318], [-7.693, 2.221, -4.318], [-3.846, 2.221, -4.318], [-5.77, 5.552, -4.318], [-7.693, -4.442, -4.318], [-1.923, 5.552, -4.318], [-1.923, -1.11, -4.318], [-5.77, -1.11, -1.963], [-7.693, 2.221, -1.963], [-3.846, 2.221, -1.963], [-5.77, 5.552, -1.963], [-7.693, -4.442, -1.963], [-1.923, 5.552, -1.963], [-1.923, -1.11, -1.963], [-3.846, 0.0, -1.178], [-5.77, 3.331, -1.178], [-1.923, 3.331, -1.178], [-3.846, 6.662, -1.178], [-5.77, -3.331, -1.178], [-7.693, 0.0, -1.178], [-1.923, 9.993, -1.178], [-3.846, 0.0, 1.178], [-5.77, 3.331, 1.178], [-1.923, 3.331, 1.178], [-3.846, 6.662, 1.178], [-5.77, -3.331, 1.178], [-7.693, 0.0, 1.178], [-1.923, 9.993, 1.178], [-1.923, 1.11, 1.963], [-3.846, 4.442, 1.963], [-7.693, -2.221, 1.963], [-1.923, 7.773, 1.963], [-3.846, -2.221, 1.963], [-5.77, 1.11, 1.963], [-7.693, 4.442, 1.963], [-1.923, 1.11, 4.318], [-3.846, 4.442, 4.318], [-7.693, -2.221, 4.318], [-1.923, 7.773, 4.318], [-3.846, -2.221, 4.318], [-5.77, 1.11, 4.318], [-7.693, 4.442, 4.318], [-7.693, -4.442, 5.104], [-1.923, 5.552, 5.104], [-5.77, -1.11, 5.104], [-7.693, 2.221, 5.104], [-1.923, -1.11, 5.104], [-3.846, 2.221, 5.104], [-5.77, 5.552, 5.104], [-1.929, -1.113, 7.399], [-5.812, 5.54, 7.458], [-3.842, 2.256, 7.458], [-7.669, 2.189, 7.46], [-7.701, -4.436, 7.491], [-1.919, 5.546, 7.493], [-5.783, -1.121, 7.494], [-3.889, 6.676, 8.153], [-9.617, 3.288, 8.154], [-3.82, 0.021, 8.155], [-5.775, 3.33, 8.257], [-5.778, -3.34, 8.319], [-1.931, 3.329, 8.318], [-7.696, -0.003, 8.323], [-3.956, 6.778, 10.47], [-1.984, 9.848, 10.472], [-3.707, 0.021, 10.474], [-5.772, 3.333, 10.624], [-1.977, 3.383, 10.722], [-5.81, -3.404, 10.726], [-7.628, 0.012, 10.732], [-3.954, 4.659, 11.336], [-7.835, 4.228, 11.34], [-5.532, 1.098, 11.344], [-3.914, -2.099, 11.422], [-2.024, 7.662, 11.424], [-1.796, 1.085, 11.425], [-7.706, -2.222, 11.449], [-1.956, 9.345, 13.647], [-3.301, 0.332, 13.649], [-4.439, 7.002, 13.653], [-0.683, 2.622, 13.686], [-1.284, 5.927, 13.688], [-5.81, -1.865, 13.689], [-6.476, 1.496, 13.782], [-3.866, 3.671, 13.785], [-7.056, 4.847, 13.787], [-1.95, -1.105, 14.778], [-8.408, 1.119, 14.832], [-2.573, 2.183, 14.832], [-4.486, -3.287, 14.834], [-5.799, 3.336, 14.836], [-7.07, -5.499, 14.851], [-5.202, -0.011, 14.852], [-3.197, 5.525, 14.854], [-7.72, -2.215, 14.916], [-3.87, -1.48, 16.3], [-1.319, 0.746, 16.299], [-2.59, 7.417, 16.3], [-1.931, 4.079, 16.331], [-7.09, -0.383, 16.332], [-6.452, -3.677, 16.332], [-4.509, 1.835, 16.341], [-7.744, 2.971, 16.342], [-5.142, 5.205, 16.342], [-3.232, 0.375, 17.603], [-5.792, -1.84, 17.618], [-4.515, 7.04, 17.604], [-0.668, 2.589, 17.617], [-7.075, 4.815, 17.61], [-3.878, 3.703, 17.61], [-1.953, 9.258, 17.603], [-6.439, 1.491, 17.61], [-1.318, 5.93, 17.618], [-4.517, -3.321, 18.988], [-7.082, -5.544, 18.988], [-5.798, 3.339, 18.989], [-1.952, -1.103, 18.979], [-8.364, 1.114, 18.988], [-5.158, 0.006, 18.988], [-3.232, 5.559, 18.989], [-7.723, -2.213, 19.0], [-2.59, 2.229, 18.987], [-3.873, -1.474, 20.325], [-6.439, -3.696, 20.328], [-5.157, 5.187, 20.329], [-1.31, 0.746, 20.325], [-7.721, 2.967, 20.328], [-4.515, 1.859, 20.328], [-2.593, 7.408, 20.327], [-7.082, -0.364, 20.328], [-1.952, 4.078, 20.329], [-7.082, 4.817, 21.67], [-1.952, 9.259, 21.674], [-6.439, 1.493, 21.67], [-4.516, 7.042, 21.674], [-1.312, 5.935, 21.671], [-5.798, -1.844, 21.668], [-3.88, 3.708, 21.672], [-0.67, 2.595, 21.67], [-3.233, 0.379, 21.666], [-4.51, -3.333, 23.035], [-7.081, -5.553, 23.046], [-5.806, 3.342, 23.049], [-1.943, -1.104, 23.037], [-8.366, 1.123, 23.046], [-5.158, 0.01, 23.024], [-3.238, 5.561, 23.052], [-7.726, -2.214, 23.031], [-2.589, 2.23, 23.04]]}, "structure_relaxed_in_r2scan": {"lattice_angstrom": [[-1.923, 9.993, 0.0], [-7.693, -6.662, 0.0], [3.981, -1.461, 39.997]], "species": ["Zr", "Zr", "Zr", "Zr", "Zr", "Zr", "Zr", "Zr", "Zr", "C", "C", "C", "C", "C", "C", "C", "C", "C", "Zr", "Zr", "Zr", "Zr", "Zr", "Zr", "Zr", "Zr", "Zr", "Si", "Si", "Si", "Si", "Si", "Si", "Si", "Si", "Si", "Si", "Si", "Si", "Zr", "Si", "Si", "Si", "Si", "Si", "Si", "Si", "Si", "Si", "Si", "Si", "Si", "Si", "Si", "Si", "Si", "Si", "Si", "Si", "Si", "Si", "Si", "Si", "Si", "Si", "Si", "Si", "Si", "Si", "Si", "Si", "Si", "Si", "Si", "Si", "Si", "Si", "Si", "Si", "Si", "Si", "Si", "Si", "Si", "Si", "Si", "Si", "Si", "Si", "Si", "Si", "Si", "Si", "Si", "Si", "Si", "Si", "Si", "Si", "Si", "Si", "Si", "Si", "Si", "Si", "Si", "Si", "Si", "Si", "Si", "Si", "Si", "Si", "Si", "Si", "Si", "Si", "Si", "Si", "Si", "Si", "Si", "Si", "Si", "Si", "Si", "Si", "Si", "Si", "Si", "Si", "Si", "Si", "Si", "Si", "Si", "Si", "Si", "Zr", "Zr", "Zr", "Zr", "Zr", "Zr", "Zr", "Zr", "Zr", "C", "C", "C", "C", "C", "C", "C", "C", "C", "Zr", "Zr", "Zr", "Zr", "Zr", "Zr", "Zr", "Zr", "Zr", "C", "C", "C", "C", "C", "C", "C", "C", "C", "Zr", "Zr", "Zr", "Zr", "Zr", "Zr", "Zr", "Zr", "Zr", "C", "C", "C", "C", "C", "C", "C", "C", "C", "Zr", "Zr", "Zr", "Zr", "Zr", "Zr", "Zr", "Zr", "Zr", "C", "C", "C", "C", "C", "C", "C", "C", "C"], "cartesian_positions_angstrom": [[-5.938, 5.551, -15.675], [-3.359, 7.773, -15.652], [-2.72, 4.428, -15.64], [-7.225, -3.347, -15.647], [-5.298, 2.204, -15.639], [-7.857, 0.0, -15.635], [-8.5, 3.309, -15.639], [-2.094, 1.103, -15.649], [-4.656, -1.125, -15.617], [-2.06, 6.306, -14.238], [-7.229, 1.824, -14.204], [-4.634, 4.063, -14.192], [-5.95, -4.83, -14.203], [-3.377, -2.59, -14.198], [-0.79, -0.409, -14.158], [-1.464, 2.933, -14.174], [-6.554, -1.464, -14.151], [-4.024, 0.741, -14.141], [-3.994, 5.966, -13.087], [-6.55, 3.716, -13.053], [-8.482, -1.849, -12.995], [-5.329, -3.06, -12.99], [-7.906, -5.213, -12.987], [-9.142, 1.434, -12.939], [-3.36, 2.581, -12.956], [-2.727, -0.731, -12.973], [-5.959, 0.366, -12.958], [-5.63, 5.595, -11.07], [-7.301, -3.407, -11.056], [-7.395, 2.069, -10.916], [-2.24, 5.781, -10.849], [-2.398, 1.043, -10.904], [-7.604, -0.26, -10.75], [-3.821, 7.544, -10.703], [-4.335, -0.627, -10.692], [-5.231, 3.163, -10.664], [-0.52, -0.31, -10.633], [-1.904, 3.421, -10.558], [-5.254, -2.788, -10.179], [-7.814, 4.485, -10.091], [-3.902, -0.044, -8.363], [-3.838, 6.755, -8.405], [-5.657, 3.261, -8.339], [-7.678, -0.052, -8.36], [-2.012, 9.918, -8.28], [-1.943, 3.323, -8.215], [-5.735, -3.324, -7.988], [-3.848, 4.517, -7.504], [-1.984, 1.08, -7.494], [-1.897, 7.724, -7.486], [-5.778, 1.064, -7.492], [-7.69, 4.346, -7.444], [-7.72, -2.225, -7.439], [-3.784, -2.2, -7.4], [-7.693, -2.221, -5.104], [-1.923, 7.773, -5.104], [-5.77, 1.11, -5.104], [-7.693, 4.442, -5.104], [-1.923, 1.11, -5.104], [-3.846, 4.442, -5.104], [-3.846, -2.221, -5.104], [-5.77, -1.11, -4.318], [-7.693, 2.221, -4.318], [-3.846, 2.221, -4.318], [-5.77, 5.552, -4.318], [-7.693, -4.442, -4.318], [-1.923, 5.552, -4.318], [-1.923, -1.11, -4.318], [-5.77, -1.11, -1.963], [-7.693, 2.221, -1.963], [-3.846, 2.221, -1.963], [-5.77, 5.552, -1.963], [-7.693, -4.442, -1.963], [-1.923, 5.552, -1.963], [-1.923, -1.11, -1.963], [-3.846, 0.0, -1.178], [-5.77, 3.331, -1.178], [-1.923, 3.331, -1.178], [-3.846, 6.662, -1.178], [-5.77, -3.331, -1.178], [-7.693, 0.0, -1.178], [-1.923, 9.993, -1.178], [-3.846, 0.0, 1.178], [-5.77, 3.331, 1.178], [-1.923, 3.331, 1.178], [-3.846, 6.662, 1.178], [-5.77, -3.331, 1.178], [-7.693, 0.0, 1.178], [-1.923, 9.993, 1.178], [-1.923, 1.11, 1.963], [-3.846, 4.442, 1.963], [-7.693, -2.221, 1.963], [-1.923, 7.773, 1.963], [-3.846, -2.221, 1.963], [-5.77, 1.11, 1.963], [-7.693, 4.442, 1.963], [-1.923, 1.11, 4.318], [-3.846, 4.442, 4.318], [-7.693, -2.221, 4.318], [-1.923, 7.773, 4.318], [-3.846, -2.221, 4.318], [-5.77, 1.11, 4.318], [-7.693, 4.442, 4.318], [-7.693, -4.442, 5.104], [-1.923, 5.552, 5.104], [-5.77, -1.11, 5.104], [-7.693, 2.221, 5.104], [-1.923, -1.11, 5.104], [-3.846, 2.221, 5.104], [-5.77, 5.552, 5.104], [-1.925, -1.108, 7.415], [-5.791, 5.552, 7.45], [-3.841, 2.239, 7.448], [-7.683, 2.205, 7.452], [-7.687, -4.437, 7.469], [-1.926, 5.546, 7.475], [-5.781, -1.102, 7.472], [-3.871, 6.678, 8.184], [-9.619, 3.306, 8.18], [-3.826, 0.012, 8.181], [-5.77, 3.332, 8.222], [-5.767, -3.319, 8.264], [-1.918, 3.321, 8.262], [-7.704, 0.001, 8.282], [-3.923, 6.742, 10.516], [-1.96, 9.904, 10.513], [-3.761, 0.016, 10.515], [-5.775, 3.343, 10.572], [-1.953, 3.371, 10.641], [-5.812, -3.369, 10.642], [-7.654, 0.001, 10.672], [-3.907, 4.579, 11.342], [-7.786, 4.326, 11.342], [-5.618, 1.107, 11.35], [-3.906, -2.135, 11.442], [-1.992, 7.696, 11.453], [-1.833, 1.098, 11.45], [-7.707, -2.232, 11.493], [-1.941, 9.317, 13.736], [-3.291, 0.37, 13.737], [-4.481, 6.997, 13.741], [-0.669, 2.636, 13.784], [-1.282, 5.912, 13.778], [-5.829, -1.863, 13.782], [-6.47, 1.49, 13.875], [-3.874, 3.69, 13.881], [-7.073, 4.825, 13.888], [-1.958, -1.111, 14.819], [-8.415, 1.106, 14.916], [-2.57, 2.181, 14.911], [-4.498, -3.28, 14.904], [-5.804, 3.334, 14.933], [-7.086, -5.5, 14.911], [-5.201, -0.014, 14.903], [-3.195, 5.529, 14.911], [-7.724, -2.213, 14.991], [-3.873, -1.485, 16.384], [-1.327, 0.749, 16.384], [-2.59, 7.419, 16.38], [-1.938, 4.075, 16.416], [-7.101, -0.379, 16.415], [-6.453, -3.679, 16.419], [-4.51, 1.837, 16.416], [-7.745, 2.96, 16.422], [-5.151, 5.199, 16.425], [-3.236, 0.368, 17.663], [-5.794, -1.84, 17.673], [-4.52, 7.041, 17.662], [-0.674, 2.586, 17.672], [-7.077, 4.816, 17.673], [-3.883, 3.7, 17.67], [-1.96, 9.256, 17.659], [-6.445, 1.49, 17.674], [-1.323, 5.93, 17.676], [-4.52, -3.324, 19.046], [-7.089, -5.55, 19.045], [-5.802, 3.334, 19.045], [-1.957, -1.106, 19.039], [-8.37, 1.111, 19.049], [-5.158, -0.0, 19.04], [-3.235, 5.563, 19.043], [-7.727, -2.216, 19.054], [-2.595, 2.224, 19.044], [-3.876, -1.479, 20.377], [-6.442, -3.696, 20.376], [-5.161, 5.187, 20.38], [-1.316, 0.746, 20.375], [-7.726, 2.968, 20.377], [-4.518, 1.857, 20.381], [-2.595, 7.408, 20.378], [-7.089, -0.365, 20.375], [-1.955, 4.076, 20.377], [-7.085, 4.818, 21.696], [-1.96, 9.256, 21.702], [-6.44, 1.485, 21.698], [-4.519, 7.042, 21.702], [-1.315, 5.93, 21.696], [-5.8, -1.844, 21.697], [-3.883, 3.705, 21.693], [-0.672, 2.597, 21.7], [-3.237, 0.374, 21.697], [-4.512, -3.328, 23.083], [-7.08, -5.551, 23.09], [-5.808, 3.338, 23.092], [-1.951, -1.102, 23.08], [-8.367, 1.126, 23.091], [-5.158, 0.01, 23.074], [-3.238, 5.56, 23.09], [-7.727, -2.214, 23.076], [-2.595, 2.225, 23.086]]}}, {"contact_face": "(111)", "contact_strains_percent": [1.8, 1.8], "area_angstrom2": 89.7, "formula": "C45Si108Zr55", "electron_barrier_eV": 0.31, "hole_barrier_eV": 0.81, "interface_energy_J_per_m2": 0.78, "k_mesh": [4, 4, 1], "largest_force_eV_per_angstrom": 0.042, "relaxation_settled": true, "thickest_mixed_layer_angstrom": 1.1, "contact_atoms": 100, "contact_atoms_over_3.6_angstrom_from_the_semiconductors": 73, "structure_from_the_learned_potential": {"lattice_angstrom": [[-1.923, 9.993, 0.0], [-7.693, -6.662, 0.0], [2.401, 7.296, 39.397]], "species": ["Zr", "Zr", "Zr", "Zr", "Zr", "Zr", "Zr", "Zr", "Zr", "C", "C", "C", "C", "C", "C", "C", "C", "C", "Zr", "Zr", "Zr", "Zr", "Zr", "Zr", "Zr", "Zr", "Zr", "Si", "Si", "Si", "Si", "Si", "Si", "Si", "Si", "Si", "Si", "Si", "Zr", "Si", "Si", "Si", "Si", "Si", "Si", "Si", "Si", "Si", "Si", "Si", "Si", "Si", "Si", "Si", "Si", "Si", "Si", "Si", "Si", "Si", "Si", "Si", "Si", "Si", "Si", "Si", "Si", "Si", "Si", "Si", "Si", "Si", "Si", "Si", "Si", "Si", "Si", "Si", "Si", "Si", "Si", "Si", "Si", "Si", "Si", "Si", "Si", "Si", "Si", "Si", "Si", "Si", "Si", "Si", "Si", "Si", "Si", "Si", "Si", "Si", "Si", "Si", "Si", "Si", "Si", "Si", "Si", "Si", "Si", "Si", "Si", "Si", "Si", "Si", "Si", "Si", "Si", "Si", "Si", "Si", "Si", "Si", "Si", "Si", "Si", "Si", "Si", "Si", "Si", "Si", "Si", "Si", "Si", "Si", "Si", "Si", "Zr", "Zr", "Zr", "Zr", "Zr", "Zr", "Zr", "Zr", "Zr", "C", "C", "C", "C", "C", "C", "C", "C", "C", "Zr", "Zr", "Zr", "Zr", "Zr", "Zr", "Zr", "Zr", "Zr", "C", "C", "C", "C", "C", "C", "C", "C", "C", "Zr", "Zr", "Zr", "Zr", "Zr", "Zr", "Zr", "Zr", "Zr", "C", "C", "C", "C", "C", "C", "C", "C", "C", "Zr", "Zr", "Zr", "Zr", "Zr", "Zr", "Zr", "Zr", "Zr", "C", "C", "C", "C", "C", "C", "C", "C", "C"], "cartesian_positions_angstrom": [[-7.54, 4.543, -15.533], [-2.417, 8.97, -15.49], [-4.319, 3.437, -15.481], [-4.975, 6.773, -15.468], [-6.896, 1.197, -15.462], [-6.28, -2.107, -15.464], [-1.772, 5.648, -15.453], [-3.704, 0.107, -15.451], [-1.147, 2.329, -15.45], [-5.609, 4.931, -14.115], [-8.183, 2.678, -14.103], [-6.929, -3.971, -14.051], [-3.062, 7.14, -14.017], [-2.412, 3.793, -14.007], [-1.786, 0.478, -14.001], [-4.977, 1.546, -13.993], [-7.535, -0.656, -13.988], [-4.332, -1.734, -13.978], [-6.258, 3.123, -12.934], [-7.489, -5.859, -12.921], [-5.015, -3.64, -12.911], [-8.817, 0.846, -12.839], [-3.704, 5.295, -12.827], [-2.385, -1.331, -12.813], [-3.102, 1.952, -12.779], [-8.202, -2.498, -12.769], [-5.608, -0.315, -12.765], [-7.555, 4.534, -10.907], [-1.856, 5.745, -10.792], [-7.539, 2.148, -10.696], [-5.47, 5.462, -10.69], [-3.611, 0.129, -10.692], [-6.144, -2.462, -10.662], [-2.268, 9.257, -10.664], [-4.704, 3.167, -10.641], [-2.352, 3.522, -10.519], [-3.646, 7.199, -10.506], [-7.331, -0.307, -10.451], [-7.888, -4.655, -9.884], [-5.682, 3.258, -8.416], [-5.812, -3.231, -8.381], [-3.845, -0.002, -8.349], [-1.959, 9.845, -8.28], [-3.902, 6.686, -8.231], [-1.981, 3.355, -8.165], [-7.638, -0.026, -8.163], [-7.666, 4.428, -7.643], [-3.885, -2.189, -7.471], [-1.941, 1.069, -7.468], [-5.722, 1.106, -7.45], [-3.909, 4.458, -7.442], [-1.922, 7.687, -7.426], [-7.71, -2.24, -7.42], [-7.693, -2.221, -5.104], [-1.923, 7.773, -5.104], [-5.77, 1.11, -5.104], [-7.693, 4.442, -5.104], [-1.923, 1.11, -5.104], [-3.846, 4.442, -5.104], [-3.846, -2.221, -5.104], [-5.77, -1.11, -4.318], [-7.693, 2.221, -4.318], [-3.846, 2.221, -4.318], [-5.77, 5.552, -4.318], [-7.693, -4.442, -4.318], [-1.923, 5.552, -4.318], [-1.923, -1.11, -4.318], [-5.77, -1.11, -1.963], [-7.693, 2.221, -1.963], [-3.846, 2.221, -1.963], [-5.77, 5.552, -1.963], [-7.693, -4.442, -1.963], [-1.923, 5.552, -1.963], [-1.923, -1.11, -1.963], [-3.846, 0.0, -1.178], [-5.77, 3.331, -1.178], [-1.923, 3.331, -1.178], [-3.846, 6.662, -1.178], [-5.77, -3.331, -1.178], [-7.693, 0.0, -1.178], [-1.923, 9.993, -1.178], [-3.846, 0.0, 1.178], [-5.77, 3.331, 1.178], [-1.923, 3.331, 1.178], [-3.846, 6.662, 1.178], [-5.77, -3.331, 1.178], [-7.693, 0.0, 1.178], [-1.923, 9.993, 1.178], [-1.923, 1.11, 1.963], [-3.846, 4.442, 1.963], [-7.693, -2.221, 1.963], [-1.923, 7.773, 1.963], [-3.846, -2.221, 1.963], [-5.77, 1.11, 1.963], [-7.693, 4.442, 1.963], [-1.923, 1.11, 4.318], [-3.846, 4.442, 4.318], [-7.693, -2.221, 4.318], [-1.923, 7.773, 4.318], [-3.846, -2.221, 4.318], [-5.77, 1.11, 4.318], [-7.693, 4.442, 4.318], [-7.693, -4.442, 5.104], [-1.923, 5.552, 5.104], [-5.77, -1.11, 5.104], [-7.693, 2.221, 5.104], [-1.923, -1.11, 5.104], [-3.846, 2.221, 5.104], [-5.77, 5.552, 5.104], [-1.851, -1.081, 7.445], [-5.788, -1.198, 7.445], [-3.921, 2.273, 7.445], [-1.929, 5.549, 7.469], [-7.684, 2.236, 7.482], [-7.692, -4.464, 7.483], [-5.797, 5.556, 7.484], [-3.854, -0.0, 7.958], [-7.659, -0.01, 8.191], [-1.956, 3.297, 8.193], [-3.865, 6.698, 8.196], [-9.561, 3.35, 8.37], [-5.826, 3.373, 8.372], [-5.788, -3.397, 8.374], [-3.856, 0.002, 10.216], [-7.543, -0.115, 10.528], [-2.111, 3.246, 10.53], [-3.827, 6.855, 10.535], [-9.36, 3.47, 10.791], [-6.038, 3.491, 10.794], [-5.784, -3.63, 10.799], [-7.838, -2.386, 11.122], [-1.718, 7.739, 11.124], [-3.932, 4.637, 11.123], [-4.003, -2.066, 11.134], [-5.569, 1.166, 11.139], [-1.988, 0.892, 11.139], [-7.71, 4.441, 13.101], [-1.944, 5.552, 13.184], [-3.864, 0.0, 13.251], [-4.559, 3.263, 13.308], [-2.617, 8.961, 13.307], [-5.117, 6.625, 13.315], [-7.12, 1.098, 13.316], [-1.286, 2.269, 13.316], [-6.347, -2.232, 13.311], [-8.382, 2.626, 14.39], [-5.806, 4.766, 14.39], [-7.023, -4.067, 14.39], [-3.213, 7.028, 14.404], [-7.718, -0.75, 14.406], [-2.586, 3.711, 14.407], [-4.454, -1.865, 14.506], [-5.184, 1.44, 14.506], [-1.956, 0.421, 14.507], [-6.45, 2.959, 15.89], [-7.699, -5.903, 15.889], [-5.134, -3.721, 15.892], [-3.854, 5.167, 15.896], [-9.01, 0.74, 15.897], [-8.343, -2.575, 15.897], [-3.227, 1.841, 15.906], [-2.587, -1.472, 15.907], [-5.775, -0.37, 15.908], [-5.137, 6.648, 17.195], [-2.57, 8.88, 17.194], [-7.71, 4.438, 17.188], [-4.51, 3.337, 17.194], [-1.94, 5.549, 17.176], [-7.082, 1.106, 17.196], [-3.863, -0.003, 17.21], [-1.293, 2.231, 17.195], [-6.432, -2.234, 17.195], [-2.582, 3.698, 18.564], [-7.706, -0.741, 18.566], [-5.148, 1.482, 18.569], [-1.934, 0.371, 18.568], [-7.068, -4.071, 18.565], [-4.503, -1.858, 18.569], [-3.222, 7.032, 18.566], [-8.352, 2.587, 18.566], [-5.782, 4.81, 18.566], [-3.862, 5.178, 19.909], [-8.991, 0.734, 19.909], [-6.427, 2.957, 19.911], [-3.221, 1.847, 19.908], [-8.35, -2.596, 19.909], [-5.786, -0.378, 19.909], [-2.579, -1.487, 19.91], [-7.708, -5.926, 19.911], [-5.144, -3.706, 19.912], [-1.293, 2.22, 21.243], [-6.426, -2.227, 21.251], [-3.86, -0.008, 21.243], [-2.579, 8.879, 21.254], [-7.706, 4.44, 21.251], [-5.146, 6.659, 21.255], [-1.939, 5.55, 21.254], [-7.068, 1.108, 21.255], [-4.507, 3.332, 21.249], [-2.584, 3.705, 22.616], [-7.71, -0.74, 22.625], [-5.15, 1.473, 22.614], [-1.932, 0.358, 22.612], [-7.059, -4.079, 22.625], [-4.504, -1.865, 22.625], [-3.218, 7.021, 22.632], [-8.352, 2.581, 22.63], [-5.786, 4.811, 22.634]]}, "structure_relaxed_in_r2scan": {"lattice_angstrom": [[-1.923, 9.993, 0.0], [-7.693, -6.662, 0.0], [2.417, 7.27, 39.368]], "species": ["Zr", "Zr", "Zr", "Zr", "Zr", "Zr", "Zr", "Zr", "Zr", "C", "C", "C", "C", "C", "C", "C", "C", "C", "Zr", "Zr", "Zr", "Zr", "Zr", "Zr", "Zr", "Zr", "Zr", "Si", "Si", "Si", "Si", "Si", "Si", "Si", "Si", "Si", "Si", "Si", "Zr", "Si", "Si", "Si", "Si", "Si", "Si", "Si", "Si", "Si", "Si", "Si", "Si", "Si", "Si", "Si", "Si", "Si", "Si", "Si", "Si", "Si", "Si", "Si", "Si", "Si", "Si", "Si", "Si", "Si", "Si", "Si", "Si", "Si", "Si", "Si", "Si", "Si", "Si", "Si", "Si", "Si", "Si", "Si", "Si", "Si", "Si", "Si", "Si", "Si", "Si", "Si", "Si", "Si", "Si", "Si", "Si", "Si", "Si", "Si", "Si", "Si", "Si", "Si", "Si", "Si", "Si", "Si", "Si", "Si", "Si", "Si", "Si", "Si", "Si", "Si", "Si", "Si", "Si", "Si", "Si", "Si", "Si", "Si", "Si", "Si", "Si", "Si", "Si", "Si", "Si", "Si", "Si", "Si", "Si", "Si", "Si", "Si", "Zr", "Zr", "Zr", "Zr", "Zr", "Zr", "Zr", "Zr", "Zr", "C", "C", "C", "C", "C", "C", "C", "C", "C", "Zr", "Zr", "Zr", "Zr", "Zr", "Zr", "Zr", "Zr", "Zr", "C", "C", "C", "C", "C", "C", "C", "C", "C", "Zr", "Zr", "Zr", "Zr", "Zr", "Zr", "Zr", "Zr", "Zr", "C", "C", "C", "C", "C", "C", "C", "C", "C", "Zr", "Zr", "Zr", "Zr", "Zr", "Zr", "Zr", "Zr", "Zr", "C", "C", "C", "C", "C", "C", "C", "C", "C"], "cartesian_positions_angstrom": [[-7.556, 4.585, -15.506], [-2.424, 9.005, -15.458], [-4.329, 3.482, -15.444], [-4.984, 6.816, -15.443], [-6.913, 1.242, -15.435], [-6.29, -2.067, -15.435], [-1.788, 5.687, -15.405], [-3.723, 0.148, -15.426], [-1.158, 2.383, -15.428], [-5.611, 4.966, -14.053], [-8.214, 2.728, -14.047], [-6.924, -3.916, -13.999], [-3.072, 7.187, -13.969], [-2.418, 3.836, -13.954], [-1.806, 0.515, -13.946], [-4.981, 1.597, -13.966], [-7.555, -0.603, -13.939], [-4.346, -1.691, -13.939], [-6.274, 3.16, -12.909], [-7.525, -5.8, -12.887], [-5.026, -3.6, -12.881], [-8.834, 0.876, -12.76], [-3.717, 5.341, -12.749], [-2.406, -1.291, -12.779], [-3.096, 1.985, -12.738], [-8.212, -2.452, -12.694], [-5.626, -0.244, -12.735], [-7.589, 4.521, -10.867], [-1.874, 5.767, -10.726], [-7.336, 2.073, -10.634], [-5.508, 5.498, -10.595], [-3.73, 0.152, -10.682], [-6.068, -2.478, -10.637], [-2.073, 9.28, -10.648], [-4.709, 3.14, -10.633], [-2.34, 3.526, -10.484], [-3.636, 7.302, -10.513], [-7.288, -0.39, -10.422], [-7.865, -4.63, -9.813], [-5.762, 3.23, -8.447], [-5.763, -3.25, -8.343], [-3.861, 0.016, -8.331], [-1.957, 9.836, -8.257], [-3.907, 6.673, -8.267], [-2.025, 3.381, -8.134], [-7.648, -0.047, -8.146], [-7.68, 4.428, -7.621], [-3.86, -2.179, -7.462], [-1.95, 1.078, -7.482], [-5.746, 1.107, -7.433], [-3.972, 4.447, -7.445], [-1.936, 7.675, -7.423], [-7.699, -2.263, -7.422], [-7.693, -2.221, -5.104], [-1.923, 7.773, -5.104], [-5.77, 1.11, -5.104], [-7.693, 4.442, -5.104], [-1.923, 1.11, -5.104], [-3.846, 4.442, -5.104], [-3.846, -2.221, -5.104], [-5.77, -1.11, -4.318], [-7.693, 2.221, -4.318], [-3.846, 2.221, -4.318], [-5.77, 5.552, -4.318], [-7.693, -4.442, -4.318], [-1.923, 5.552, -4.318], [-1.923, -1.11, -4.318], [-5.77, -1.11, -1.963], [-7.693, 2.221, -1.963], [-3.846, 2.221, -1.963], [-5.77, 5.552, -1.963], [-7.693, -4.442, -1.963], [-1.923, 5.552, -1.963], [-1.923, -1.11, -1.963], [-3.846, 0.0, -1.178], [-5.77, 3.331, -1.178], [-1.923, 3.331, -1.178], [-3.846, 6.662, -1.178], [-5.77, -3.331, -1.178], [-7.693, 0.0, -1.178], [-1.923, 9.993, -1.178], [-3.846, 0.0, 1.178], [-5.77, 3.331, 1.178], [-1.923, 3.331, 1.178], [-3.846, 6.662, 1.178], [-5.77, -3.331, 1.178], [-7.693, 0.0, 1.178], [-1.923, 9.993, 1.178], [-1.923, 1.11, 1.963], [-3.846, 4.442, 1.963], [-7.693, -2.221, 1.963], [-1.923, 7.773, 1.963], [-3.846, -2.221, 1.963], [-5.77, 1.11, 1.963], [-7.693, 4.442, 1.963], [-1.923, 1.11, 4.318], [-3.846, 4.442, 4.318], [-7.693, -2.221, 4.318], [-1.923, 7.773, 4.318], [-3.846, -2.221, 4.318], [-5.77, 1.11, 4.318], [-7.693, 4.442, 4.318], [-7.693, -4.442, 5.104], [-1.923, 5.552, 5.104], [-5.77, -1.11, 5.104], [-7.693, 2.221, 5.104], [-1.923, -1.11, 5.104], [-3.846, 2.221, 5.104], [-5.77, 5.552, 5.104], [-1.843, -1.09, 7.447], [-5.792, -1.196, 7.445], [-3.917, 2.275, 7.442], [-1.928, 5.548, 7.464], [-7.679, 2.252, 7.494], [-7.662, -4.484, 7.479], [-5.816, 5.539, 7.492], [-3.848, -0.004, 7.921], [-7.662, 0.005, 8.177], [-1.925, 3.281, 8.135], [-3.881, 6.677, 8.171], [-9.564, 3.339, 8.418], [-5.812, 3.364, 8.425], [-5.792, -3.387, 8.412], [-3.849, -0.016, 10.175], [-7.584, -0.055, 10.511], [-2.03, 3.209, 10.454], [-3.877, 6.773, 10.502], [-9.385, 3.472, 10.861], [-5.997, 3.444, 10.875], [-5.79, -3.581, 10.854], [-7.838, -2.32, 11.159], [-1.816, 7.718, 11.154], [-3.84, 4.542, 11.135], [-3.977, -2.049, 11.178], [-5.553, 1.1, 11.178], [-2.031, 0.904, 11.178], [-7.693, 4.466, 13.147], [-1.924, 5.582, 13.265], [-3.851, 0.017, 13.323], [-4.536, 3.301, 13.389], [-2.598, 8.977, 13.374], [-5.109, 6.672, 13.372], [-7.084, 1.121, 13.359], [-1.281, 2.285, 13.358], [-6.347, -2.211, 13.372], [-8.38, 2.639, 14.442], [-5.766, 4.787, 14.448], [-7.022, -4.017, 14.456], [-3.206, 7.06, 14.477], [-7.697, -0.727, 14.469], [-2.575, 3.724, 14.472], [-4.441, -1.845, 14.564], [-5.18, 1.465, 14.561], [-1.935, 0.45, 14.56], [-6.431, 2.978, 15.962], [-7.694, -5.88, 15.955], [-5.125, -3.691, 15.956], [-3.844, 5.198, 15.968], [-8.99, 0.763, 15.965], [-8.33, -2.561, 15.962], [-3.211, 1.861, 15.972], [-2.577, -1.449, 15.976], [-5.76, -0.348, 15.97], [-5.128, 6.669, 17.244], [-2.562, 8.9, 17.239], [-7.701, 4.458, 17.224], [-4.503, 3.356, 17.241], [-1.928, 5.574, 17.213], [-7.069, 1.135, 17.242], [-3.85, 0.021, 17.251], [-1.28, 2.25, 17.244], [-6.419, -2.208, 17.24], [-2.573, 3.717, 18.61], [-7.692, -0.722, 18.611], [-5.135, 1.5, 18.614], [-1.928, 0.391, 18.613], [-7.061, -4.049, 18.606], [-4.496, -1.837, 18.614], [-3.213, 7.059, 18.612], [-8.34, 2.608, 18.611], [-5.771, 4.835, 18.609], [-3.853, 5.196, 19.945], [-8.984, 0.754, 19.948], [-6.419, 2.98, 19.95], [-3.211, 1.871, 19.945], [-8.341, -2.572, 19.949], [-5.779, -0.356, 19.946], [-2.572, -1.467, 19.949], [-7.698, -5.906, 19.949], [-5.135, -3.687, 19.951], [-1.283, 2.237, 21.264], [-6.418, -2.214, 21.271], [-3.852, 0.006, 21.263], [-2.571, 8.899, 21.272], [-7.7, 4.46, 21.271], [-5.14, 6.677, 21.276], [-1.935, 5.569, 21.266], [-7.061, 1.127, 21.273], [-4.502, 3.352, 21.262], [-2.572, 3.725, 22.654], [-7.704, -0.723, 22.661], [-5.147, 1.496, 22.649], [-1.931, 0.376, 22.645], [-7.053, -4.058, 22.656], [-4.498, -1.843, 22.66], [-3.213, 7.043, 22.66], [-8.34, 2.599, 22.664], [-5.78, 4.831, 22.668]]}}], "notes_on_the_results": {"notes": ["the search could add or remove atoms at the chemical potentials given, as if from a reservoir, and the interface energy includes what that gained; had the two crystals been their only source, with pure elements left over, the same cells would give 1.66 J/m², or less if those elements reacted in turn"]}, "run_times": ["structure search with the learned potential PET-MAD, 6 runs (90 to 210 atoms): 540 to 876 s each on 16 vCPUs (AMD EPYC, Intel Xeon).", "r²SCAN relaxation in our DFT code, 3 runs (90 to 210 atoms): 43 to 555 s each on 16 vCPUs (AMD EPYC, Intel Xeon).", "r²SCAN single point in our DFT code (90 atoms): 185 s on 16 vCPUs (AMD EPYC).", "r²SCAN single point in our DFT code, 2 runs (208 to 210 atoms): 268 to 439 s each on 16 vCPUs (AMD EPYC, Intel Xeon)."]}